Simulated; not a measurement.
{"material": "amorphous SiO₂/largely crystalline HfO₂ with an oxide layer of 75% Lu and 25% Rb", "family": "dipole layers between amorphous silica and largely crystalline hafnia", "design": {"dopant": "Rb", "codopant": "Lu", "share": 75}, "added_cations_1e14_per_cm2": {"Lu": 5.44, "Rb": 1.81}, "method": "Learned potentials made this structure. NEP89 quenched the two films, and PET-MAD relaxed them, and then, with every mass set to 25 u, melted the middle of the stack at 5000 K, held it at 3200 K for 4.5 ps, cooled it to 1400 K in 9 ps and then to 100 K, and relaxed it. r²SCAN at 500 eV (PAW, Γ point, dipole correction) then relaxed it for up to 12 steps, towards 0.12 eV/Å. Atoms tagged 0 stayed where the potentials put them, and those tagged 2 moved as one body. The undoped stacks' and crystalline oxides' values were calculated beforehand in the DFT code, with the same PAW files. A threshold shift is the vacuum step of a blank, which is the same stack with a layer of HfO₂, less this stack's.", "check_against_measurements": "This method missed its check: for six elements, differences between mean shifts were 0.32 V off, where 0.25 was allowed and predicting no change gives 0.44. That supports a large change's direction, and not its size. The other quantities are unchecked. No measured shift was compared for Lu. No measured shift was compared for Rb.", "limits": "There is no silicon channel, gate metal or fixed charge, and the layer was put at the interface by hand. The potentials have no explicit long-range electrostatics. PET-MAD's energies favour large dipoles more than r²SCAN's do, so it probably exaggerates differences between layers. The slab's free faces can set its gap. The melt's height is fixed by an assumed volume for each oxide, which the added thickness mostly repeats.", "note": "This is one small glass. Its step scatters from glass to glass by 0.6 to 1.2 V, depending on the layer, so only the mean of many is a prediction. A state's shares are as the DFT code divides it among the atoms, and another division would give other shares.", "zero_of_the_shifts": "The blank only adds HfO₂ to HfO₂, which should shift nothing, yet its vacuum step lies 0.26 ± 0.05 V from that of the stack with no layer, for an unknown cause. So the zero of these shifts is unsure by about that much, and those from the blank were mostly more negative than the measured ones.", "threshold_shift_of_all_cells_V": {"mean": -0.663, "standard_error": 0.092, "cells": 127, "mean_from_the_stack_with_no_layer": -0.401}, "r2SCAN": {"vacuum_step_hafnia_less_silica_eV": -2.942, "slab_gap_eV": 2.821, "highest_filled_state_shares": {"O": 0.93, "Si": 0.04, "Hf": 0.0, "Lu": 0.03, "Rb": 0.0}, "lowest_empty_state_shares": {"O": 0.4, "Si": 0.0, "Hf": 0.59, "Lu": 0.0, "Rb": 0.0}, "threshold_shift_V": 1.298, "largest_force_left_eV_per_angstrom": 0.036, "dopants": {"Lu": {"effective_coordination_number": 4.78, "oxygen_bond_angstrom": 2.191, "share_of_its_oxygens_on_Si": 0.57, "share_of_its_oxygens_on_Hf": 0.39}, "Rb": {"effective_coordination_number": 6.82, "oxygen_bond_angstrom": 2.992, "share_of_its_oxygens_on_Si": 0.73, "share_of_its_oxygens_on_Hf": 0.33}}, "Si_O_Si_bridges": 41, "oxygens_on_one_Si": 14, "O_O_bonds": 0}, "structure_from_the_learned_potentials": {"cell_angstrom": [10.5, 10.5, 29.0], "elements": "O Si Si O O Si Si O O Si O O Si O O O O O Si O O O O O O O O O Si O O Si O O O Si Si O O O Si O O O Si O O Si O O Si Si Si O Si O O O O Si O O Si Si Si O Si Si O O O O O O Hf O Hf Hf O O O O Hf Hf O Hf O O O O O O Hf Hf O O Hf Hf O O Hf O O Hf Hf O O O O Hf Hf O O Hf O O Hf O O O O O Hf O O Hf O Hf O Hf O O O O Hf O O O Hf O O O O Hf O O O Lu Rb Lu Lu O Lu O O O O Lu Lu Rb O O", "tags": "011101000001011010001111010101010000000011110111101000111001010111011001112211222121221112221211221122122221111211211122121212111222221211221121111111111111111111", "positions_angstrom": [[0.079, 10.281, 7.634], [8.719, 3.655, 13.009], [6.437, 4.64, 11.462], [1.205, 3.589, 9.74], [1.404, 2.57, 7.43], [6.377, 2.98, 9.123], [5.028, 10.358, 6.998], [2.867, 2.865, 5.32], [10.083, 4.404, 7.653], [9.795, 4.608, 6.042], [2.537, 8.238, 8.402], [4.886, 2.584, 9.551], [1.362, 2.436, 5.808], [1.07, 9.257, 10.134], [1.758, 9.695, 12.718], [9.0, 10.304, 5.475], [6.702, 4.443, 9.886], [5.268, 10.115, 8.577], [1.043, 3.939, 8.23], [8.203, 4.44, 5.691], [8.612, 9.363, 9.523], [5.495, 5.927, 11.713], [8.403, 0.282, 11.792], [3.654, 9.783, 10.78], [4.459, 1.349, 6.694], [2.106, 1.259, 11.143], [0.972, 0.906, 5.418], [4.995, 7.758, 9.861], [0.024, 10.211, 5.996], [2.139, 4.711, 11.937], [4.045, 9.175, 6.465], [6.028, 2.539, 13.607], [6.815, 3.069, 7.474], [0.403, 8.743, 5.475], [2.076, 5.134, 7.835], [9.358, 0.05, 8.686], [3.682, 5.298, 8.057], [0.218, 3.483, 5.281], [10.279, 6.094, 5.592], [7.656, 1.917, 5.355], [4.359, 6.562, 10.726], [0.62, 6.908, 12.801], [7.842, 4.883, 12.33], [9.382, 2.745, 11.847], [0.621, 7.326, 6.215], [3.931, 5.361, 9.674], [7.717, 2.628, 13.792], [4.988, 9.386, 9.992], [6.288, 9.71, 10.902], [2.228, 7.192, 6.004], [2.074, 10.141, 11.184], [4.264, 2.882, 6.166], [7.805, 0.562, 6.22], [8.265, 0.832, 7.765], [9.952, 0.638, 16.754], [5.738, 3.333, 12.184], [7.463, 2.07, 10.009], [6.435, 10.212, 6.216], [4.238, 3.925, 7.423], [1.648, 6.242, 11.715], [4.31, 6.599, 7.303], [1.07, 6.635, 10.184], [3.308, 7.849, 7.013], [8.762, 1.626, 10.839], [1.129, 7.894, 9.155], [9.868, 1.122, 9.793], [7.058, 3.302, 5.903], [7.874, 9.347, 10.996], [3.135, 7.064, 11.652], [5.545, 3.432, 5.286], [0.199, 7.421, 7.8], [9.722, 4.353, 14.028], [7.408, 6.416, 15.123], [8.013, 4.074, 16.574], [4.266, 3.746, 22.193], [0.384, 3.749, 23.667], [5.718, 8.666, 19.55], [10.072, 5.013, 15.958], [5.681, 5.501, 21.71], [3.152, 5.496, 21.905], [2.826, 0.245, 23.715], [9.787, 5.145, 18.013], [6.929, 1.995, 23.293], [3.171, 7.555, 17.214], [8.403, 5.497, 21.905], [6.93, 8.995, 23.293], [4.557, 9.077, 17.922], [1.837, 0.314, 19.975], [6.544, 6.935, 18.709], [8.075, 7.245, 23.717], [5.635, 3.749, 23.665], [5.678, 1.999, 21.708], [0.7, 1.959, 19.609], [1.681, 8.994, 23.295], [8.397, 0.907, 16.187], [4.383, 3.657, 20.073], [1.68, 5.495, 23.295], [4.267, 7.247, 22.194], [9.807, 0.378, 20.129], [9.726, 3.66, 20.063], [1.68, 1.996, 23.293], [0.384, 0.249, 23.666], [5.328, 3.404, 14.764], [9.517, 3.746, 22.193], [9.516, 7.248, 22.193], [0.384, 7.251, 23.669], [0.43, 2.0, 21.709], [6.866, 4.018, 19.425], [7.139, 9.439, 18.339], [5.399, 5.427, 19.481], [2.661, 3.954, 17.774], [3.153, 8.995, 21.905], [2.09, 6.02, 18.253], [5.706, 2.186, 19.616], [8.076, 0.245, 23.716], [1.419, 4.206, 16.267], [8.517, 3.418, 18.375], [7.425, 1.686, 18.679], [2.825, 7.243, 23.718], [3.152, 1.998, 21.904], [4.399, 7.172, 20.064], [8.402, 8.997, 21.905], [6.669, 0.417, 17.168], [2.826, 3.745, 23.719], [10.159, 7.357, 19.947], [9.516, 0.247, 22.192], [4.975, 1.392, 17.837], [3.25, 0.16, 18.548], [4.908, 6.869, 16.335], [4.265, 0.247, 22.192], [5.634, 0.25, 23.666], [0.431, 5.501, 21.71], [8.402, 1.997, 21.903], [5.634, 7.25, 23.668], [0.358, 9.256, 19.49], [0.43, 9.0, 21.709], [4.691, 0.22, 20.049], [2.104, 8.922, 18.417], [6.931, 5.495, 23.295], [5.681, 8.999, 21.71], [10.268, 6.788, 15.404], [4.595, 4.654, 17.706], [8.076, 3.745, 23.717], [0.482, 5.532, 19.529], [9.127, 8.954, 14.186], [6.514, 9.664, 15.608], [2.34, 1.904, 18.026], [8.931, 6.946, 13.486], [1.601, 2.396, 13.799], [2.965, 3.092, 10.616], [0.78, 8.831, 14.389], [1.665, 3.819, 19.525], [6.076, 4.912, 15.933], [10.089, 9.848, 17.727], [5.866, 0.962, 13.67], [10.085, 2.01, 17.795], [0.36, 0.449, 15.454], [7.91, 0.147, 14.132], [6.787, 7.804, 16.572], [4.456, 8.922, 13.553], [2.415, 8.247, 15.649], [8.097, 8.045, 11.848]]}, "structure_after_r2SCAN": {"cell_angstrom": [10.5, 10.5, 29.0], "elements": "O Si Si O O Si Si O O Si O O Si O O O O O Si O O O O O O O O O Si O O Si O O O Si Si O O O Si O O O Si O O Si O O Si Si Si O Si O O O O Si O O Si Si Si O Si Si O O O O O O Hf O Hf Hf O O O O Hf Hf O Hf O O O O O O Hf Hf O O Hf Hf O O Hf O O Hf Hf O O O O Hf Hf O O Hf O O Hf O O O O O Hf O O Hf O Hf O Hf O O O O Hf O O O Hf O O O O Hf O O O Lu Rb Lu Lu O Lu O O O O Lu Lu Rb O O", "tags": "011101000001011010001111010101010000000011110111101000111001010111011001112211222121221112221211221122122221111211211122121212111222221211221121111111111111111111", "positions_angstrom": [[0.079, 10.281, 7.634], [8.867, 3.707, 12.923], [6.566, 4.674, 11.39], [1.188, 3.592, 9.743], [1.404, 2.57, 7.43], [6.416, 2.998, 9.102], [5.028, 10.358, 6.998], [2.867, 2.865, 5.32], [10.083, 4.404, 7.653], [9.795, 4.608, 6.042], [2.537, 8.238, 8.402], [4.944, 2.585, 9.554], [1.362, 2.436, 5.808], [1.066, 9.235, 10.132], [1.867, 9.692, 12.68], [9.0, 10.304, 5.475], [6.76, 4.478, 9.809], [5.268, 10.115, 8.577], [1.043, 3.939, 8.23], [8.203, 4.44, 5.691], [8.615, 9.349, 9.493], [5.623, 5.954, 11.667], [8.455, 0.296, 11.717], [3.675, 9.732, 10.742], [4.459, 1.349, 6.694], [2.141, 1.231, 11.073], [0.972, 0.906, 5.418], [5.08, 7.749, 9.817], [0.024, 10.211, 5.996], [2.247, 4.695, 11.911], [4.045, 9.175, 6.465], [6.184, 2.572, 13.547], [6.815, 3.069, 7.474], [0.403, 8.743, 5.475], [2.076, 5.134, 7.835], [9.358, 0.05, 8.686], [3.682, 5.298, 8.057], [0.218, 3.483, 5.281], [10.279, 6.094, 5.592], [7.656, 1.917, 5.355], [4.461, 6.551, 10.688], [0.782, 6.922, 12.754], [8.01, 4.917, 12.195], [9.489, 2.714, 11.816], [0.621, 7.326, 6.215], [3.984, 5.354, 9.663], [7.851, 2.767, 13.787], [5.016, 9.371, 9.967], [6.298, 9.731, 10.895], [2.228, 7.192, 6.004], [2.11, 10.118, 11.135], [4.264, 2.882, 6.166], [7.805, 0.562, 6.22], [8.265, 0.832, 7.765], [10.288, 0.608, 16.567], [5.901, 3.376, 12.14], [7.517, 2.113, 10.001], [6.435, 10.212, 6.216], [4.238, 3.925, 7.423], [1.778, 6.224, 11.667], [4.31, 6.599, 7.303], [1.148, 6.609, 10.162], [3.308, 7.849, 7.013], [8.825, 1.655, 10.786], [1.139, 7.88, 9.144], [9.92, 1.12, 9.759], [7.058, 3.302, 5.903], [7.877, 9.377, 10.948], [3.248, 7.046, 11.623], [5.545, 3.432, 5.286], [0.199, 7.421, 7.8], [9.944, 4.404, 13.866], [7.728, 6.371, 14.876], [8.353, 4.117, 16.41], [4.728, 3.762, 21.943], [0.846, 3.765, 23.418], [6.146, 8.693, 19.299], [10.428, 5.031, 15.757], [6.143, 5.517, 21.46], [3.614, 5.512, 21.655], [3.288, 0.261, 23.466], [10.187, 5.137, 17.806], [7.391, 2.011, 23.044], [3.608, 7.556, 17.01], [8.865, 5.513, 21.656], [7.392, 9.011, 23.044], [4.958, 9.117, 17.713], [2.258, 0.33, 19.741], [7.008, 6.964, 18.488], [8.537, 7.261, 23.468], [6.097, 3.765, 23.416], [6.14, 2.015, 21.458], [1.118, 1.973, 19.346], [2.143, 9.01, 23.045], [8.749, 0.873, 15.967], [4.811, 3.692, 19.845], [2.142, 5.511, 23.046], [4.729, 7.263, 21.945], [10.241, 0.389, 19.887], [10.167, 3.659, 19.828], [2.142, 2.012, 23.044], [0.846, 0.265, 23.417], [5.435, 3.395, 14.71], [9.979, 3.762, 21.944], [9.978, 7.264, 21.944], [0.846, 7.267, 23.42], [0.892, 2.016, 21.46], [7.298, 4.029, 19.246], [7.544, 9.49, 18.117], [5.857, 5.456, 19.235], [3.076, 3.948, 17.506], [3.615, 9.011, 21.656], [2.527, 6.017, 18.027], [6.102, 2.21, 19.371], [8.538, 0.261, 23.466], [1.789, 4.222, 16.054], [8.908, 3.429, 18.165], [7.791, 1.71, 18.418], [3.287, 7.259, 23.468], [3.614, 2.014, 21.655], [4.841, 7.187, 19.821], [8.864, 9.013, 21.656], [7.0, 0.426, 16.94], [3.288, 3.762, 23.469], [10.592, 7.358, 19.718], [9.978, 0.263, 21.942], [5.334, 1.434, 17.612], [3.643, 0.181, 18.312], [5.372, 6.908, 16.175], [4.727, 0.263, 21.943], [6.096, 0.267, 23.416], [0.893, 5.517, 21.461], [8.864, 2.014, 21.654], [6.096, 7.266, 23.419], [0.777, 9.252, 19.242], [0.892, 9.016, 21.46], [5.11, 0.243, 19.815], [2.505, 8.932, 18.182], [7.393, 5.511, 23.045], [6.143, 9.016, 21.461], [10.55, 6.838, 15.351], [5.02, 4.668, 17.502], [8.538, 3.761, 23.468], [0.92, 5.533, 19.274], [9.33, 8.921, 14.181], [6.796, 9.65, 15.422], [2.709, 1.907, 17.769], [9.147, 6.962, 13.308], [1.895, 2.332, 13.723], [2.993, 3.078, 10.545], [1.015, 8.792, 14.368], [2.093, 3.824, 19.259], [6.397, 4.921, 15.725], [10.412, 9.8, 17.521], [6.072, 0.993, 13.589], [10.446, 1.983, 17.571], [0.76, 0.404, 15.324], [8.124, 0.107, 13.956], [7.311, 7.814, 16.326], [4.679, 8.92, 13.416], [2.801, 8.195, 15.463], [8.121, 8.117, 11.856]]}, "run_times": ["melt and quench of 2 cells with the learned potential PET-MAD, 64 runs (162 atoms): 2,003 to 5,338 s each on 4 vCPUs (AMD EPYC, Intel Xeon).", "r²SCAN relaxation, 128 runs (162 atoms): 145 to 901 s each on 16 vCPUs (AMD EPYC, Intel Xeon).", "HSE06 single point, 4 runs (162 atoms): 586 to 920 s each on 16 vCPUs (AMD EPYC, Intel Xeon)."]}